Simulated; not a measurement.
{"formula": "Cs2HfI6", "space_group": "Fm-3m", "property": "phonon spectrum", "method": {"name": "harmonic phonons by finite displacements in r²SCAN+rVV10", "program": "The DFT code for the forces and phonopy 4.13 for the interpolation, with our own scripts for the force constants and sums", "known_error": "In our tests of r²SCAN on insulators without moments, the highest optical frequency at Γ, without any longitudinal shift, was typically 1.3% from the measured one (91 crystals) and the entropy at 298 K 1.2% (62), with nine in ten within about 6 and 4%, but one soft polar mode was 30% too low."}, "notes": ["The force constants are from frozen waves at 6 distinct wavevectors, on a superlattice that is at least 23 Å across.", "The LO–TO splitting is from Born charges and ε∞ found by perturbation theory with r²SCAN.", "The optical frequencies at Γ are without the shift of the longitudinal modes.", "The sums over the modes are given whether or not the crystal survives to each temperature, and leave out anharmonicity and thermal expansion.", "An instability between the calculated wavevectors could be missed, as could a weak one to a uniform strain.", "The Debye temperature is that of a Debye spectrum with the same mean frequency, and can lie far from the usual one, which rests on the sound waves.", "The dispersion's lines are in the reciprocal axes of the conventional cell, and run from Γ up to the wave that doubles the primitive cell. A point with * is interpolated, which is least sure for the lowest branches, and can make a real mode imaginary. At ζ = 0 the longitudinal modes have their shift for that direction.", "The values leave out spin–orbit coupling.", "The remaining notes are on the crystal's structure and ground state.", "The gap of a halide in r²SCAN+rVV10 is typically 25 to 35% too narrow, by our tests.", "With spin–orbit coupling a gap in r²SCAN+rVV10 is usually too narrow, so it needn't be nearer the real one than the gap without."], "values": {"has_imaginary_modes": false, "highest_frequency_cm-1": 174, "optical_frequencies_at_gamma_cm-1": [19, 19, 19, 40, 40, 40, 44, 44, 44, 51, 51, 51, 80, 80, 80, 82, 82, 82, 111, 111, 149, 154, 154, 154], "highest_longitudinal_frequency_at_gamma_cm-1": 172, "frequencies_at_zone_boundary_cm-1": {"L": [19, 19, 28, 28, 33, 41, 42, 42, 43, 44, 44, 45, 49, 58, 58, 74, 74, 78, 78, 78, 85, 118, 118, 145, 146, 146, 174], "X": [20, 29, 29, 34, 34, 40, 41, 41, 41, 48, 48, 52, 53, 56, 56, 75, 75, 76, 77, 77, 82, 113, 127, 144, 154, 154, 156]}, "dispersion_cm-1": {"(ζ, 0, 0)": {"ζ = 0": [0, 0, 0, 19, 19, 19, 40, 40, 40, 44, 44, 50, 51, 51, 51, 80, 80, 82, 82, 82, 86, 111, 111, 149, 154, 154, 172], "ζ = 1/2": [19, 19, 20, 27, 30, 30, 40, 40, 40, 44, 44, 51, 52, 53, 53, 78, 78, 79, 79, 81, 82, 112, 118, 146, 154, 154, 165], "ζ = 1": [20, 29, 29, 34, 34, 40, 41, 41, 41, 48, 48, 52, 53, 56, 56, 75, 75, 76, 77, 77, 82, 113, 127, 144, 154, 154, 156]}, "(ζ, ζ, 0)": {"ζ = 0": [0, 0, 0, 19, 19, 19, 40, 40, 40, 44, 44, 50, 51, 51, 51, 80, 80, 82, 82, 82, 86, 111, 111, 149, 154, 154, 172], "ζ = 1/2": [18, 27, 29, 30, 32, 35, 40, 42, 43, 44, 45, 48, 51, 54, 58, 74, 78, 78, 79, 79, 83, 117, 118, 145, 146, 154, 168], "ζ = 1": [20, 29, 29, 34, 34, 40, 41, 41, 41, 48, 48, 52, 53, 56, 56, 75, 75, 76, 77, 77, 82, 113, 127, 144, 154, 154, 156]}, "(ζ, ζ, ζ)": {"ζ = 0": [0, 0, 0, 19, 19, 19, 40, 40, 40, 44, 44, 50, 51, 51, 51, 80, 80, 82, 82, 82, 86, 111, 111, 149, 154, 154, 172], "ζ = 1/4*": [13, 13, 25, 25, 26, 27, 40, 40, 41, 45, 45, 48, 51, 54, 54, 77, 77, 80, 81, 81, 85, 114, 114, 147, 150, 150, 173], "ζ = 1/2": [19, 19, 28, 28, 33, 41, 42, 42, 43, 44, 44, 45, 49, 58, 58, 74, 74, 78, 78, 78, 85, 118, 118, 145, 146, 146, 174]}}, "density_of_states": {"bin_width_cm-1": 10, "percent_of_modes": [0, 2, 10, 11, 21, 11, 0, 17, 6, 0, 0, 6, 2, 0, 6, 5, 2, 1]}, "mean_frequency_cm-1": 71, "mean_frequency_by_element_cm-1": {"Cs": 43, "Hf": 105, "I": 74}, "debye_temperature_of_the_mean_frequency_K": 136, "widest_gap_cm-1": 25, "branch_groups": [{"branches": 15, "range_cm-1": [0, 58], "kinetic_energy_percent": {"I": 55, "Cs": 39}}, {"branches": 6, "range_cm-1": [74, 86], "kinetic_energy_percent": {"I": 87, "Hf": 11}}, {"branches": 2, "range_cm-1": [111, 127], "kinetic_energy_percent": {"I": 99}}, {"branches": 4, "range_cm-1": [143, 174], "kinetic_energy_percent": {"I": 62, "Hf": 37}}], "zero_point_energy_meV_per_atom": 13.2, "vibrational_free_energy_meV_per_atom": {"50 K": 10, "100 K": -3, "200 K": -43, "298 K": -96, "600 K": -302, "1000 K": -636}, "vibrational_entropy_J_per_K_mol_atoms": {"50 K": 16.1, "100 K": 30.2, "200 K": 46.5, "298 K": 56.3, "600 K": 73.6, "1000 K": 86.3}, "isochoric_heat_capacity_J_per_K_mol_atoms": {"50 K": 17.7, "100 K": 22.4, "200 K": 24.2, "298 K": 24.6, "600 K": 24.9, "1000 K": 24.9}, "isochoric_specific_heat_at_298_K_J_per_g_K": 0.184, "mean_on_site_force_constant_N_per_m": {"Cs": 15, "Hf": 146, "I": 54}, "rms_displacement_along_one_axis_at_298_K_Å": {"Cs": 0.196, "Hf": 0.141, "I": 0.176}, "rms_displacement_along_one_axis_at_0_K_Å": {"Cs": 0.056, "Hf": 0.039, "I": 0.051}}, "structure": {"cell": {"a": 11.579}, "sites": [["Cs", "8c", 0.25, 0.25, 0.25], ["Hf", "4a", 0, 0, 0], ["I", "24e", 0.2456, 0, 0]], "relaxed_in": "r²SCAN+rVV10", "starting_structure": "a measured one from the Crystallography Open Database"}, "ground_state": {"method": "r²SCAN+rVV10", "program": "dft", "energy_above_hull_meV_per_atom": 0, "magnetic_order": "none"}, "notes_on_the_results": {"notes": ["The zone's boundary is listed only where a wave doubles the cell. The softest mode there has 65% of its kinetic energy on I, 20% on Hf and 15% on Cs, and moves the atoms mostly across the wavevector. Hf moves furthest."]}, "run_times": {"this_property": ["r²SCAN+rVV10 single point (9 atoms, 4×4×4 k-mesh): 16 s on 4 vCPUs (AMD EPYC).", "r²SCAN+rVV10 single point, 22 runs: from 13 s (9 atoms, 4×4×4 k-mesh) to 73 s (36 atoms, 16 k-points) on 16 vCPUs, summing to 13 min.", "r²SCAN DFPT permittivity and Born charges with their ground state (9 atoms, 4×4×4 k-mesh, further k-points of its own for the field's response): 12 s on 16 vCPUs (AMD EPYC).", "phonopy, phonon spectrum and thermal properties from given force constants (9 atoms): 2 s on 4 vCPUs (AMD EPYC).", "phonopy, phonon density of states from given force constants (9 atoms): 2 s on 4 vCPUs (AMD EPYC).", "phonopy, phonon dispersion from given force constants (9 atoms): 2 s on 4 vCPUs (AMD EPYC).", "Together these used 3.6 vCPU-hours."]}}